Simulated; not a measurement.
{"formula": "Ba2Sr6Ir", "space_group": "Fm-3m", "property": "plasma frequency and Fermi velocity", "method": {"name": "r²SCAN", "program": "The DFT code and BoltzTraP2 26.3.1", "known_error": "In our tests on 28 metals, its plasma frequencies missed the measured ones by 13% in the median and were mostly too high, most of all in the magnets Fe and FeSn, at 1.7 and 2.6 times the measured."}, "notes": ["BoltzTraP2 interpolated the bands from 286 irreducible k-points. The sums over the Fermi surface are at 300 K, without spin–orbit coupling. The plasma frequency is Drude's, unscreened. All electrons are taken to have one mean free path λ, which isn't calculated. Correlations that make electrons heavier are left out.", "These are the figures of the magnetic order that is given, and can change much with that order."], "caution": "The crystal's structure or ground state is in some doubt; see the notes after the results.", "structure": {"cell": {"a": 12.344}, "sites": [["Ba", "8c", 0.25, 0.25, 0.25], ["Sr", "24e", 0.2378, 0, 0], ["Ir", "4a", 0, 0, 0]], "relaxed_in": "r²SCAN", "starting_structure": "a calculated one from the Alexandria database"}, "values": {"plasma_frequency_eV": 2.13, "rms_fermi_velocity_1e5_m_per_s": 3.47, "resistivity_times_mean_free_path_1e-16_ohm_m2": 39.7, "spin_polarisation_of_current_percent": -17}, "ground_state": {"method": "r²SCAN", "program": "dft", "energy_above_hull_meV_per_atom": 14, "magnetic_order": "ferromagnetic", "kind_of_order_is_decided_in_this_method": false}, "notes_on_the_results": {"notes": ["The mean plasma frequency is 1.37 eV for the majority spin and 1.63 eV for the minority spin, which add in squares. In these sums the two spins have 0.33 and 0.43 states per eV and atom, with root-mean-square velocities of 3.38 and 3.53 × 10⁵ m/s. With one relaxation time, the current's spin polarisation is 17%, in favour of the minority spin.", "The remaining notes are on the crystal's structure and ground state.", "The magnetic order is undecided, since the lowest states are too close to rank with confidence. DFT often gives a metal weak moments that the real one lacks, so this one's may not be real."]}, "run_times": {"this_property": ["r²SCAN single point with band energies, 9 runs (9 atoms, 6×6×6 k-mesh, spin-polarised): from 28 s (bands at 16 k-points) to 77 s (bands at 320 k-points) on 16 vCPUs (AMD EPYC), summing to 7.6 min.", "BoltzTraP2, band interpolation and Boltzmann transport, 5 runs (9 atoms): from 3 s (14 bands, 16 irreducible k-points) to 6 s (15 bands, 286 irreducible k-points) on 4 vCPUs (Intel Xeon), summing to 19 s.", "Together these used 2.0 vCPU-hours."]}}